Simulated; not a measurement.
{"material": "amorphous P₀.₉Er₀.₁O₂.₄ on Si", "family": "amorphous insulators on silicon, germanium and other cubic channels", "design": {"channel": "Si", "host": "P", "guest": "Er", "share": 0.1, "nitrogen": 0}, "what": "one periodic stack of amorphous P₀.₉Er₀.₁O₂.₄ and Si(001), with two interfaces", "formula": "Er4O102P32Si88", "method": "A stack is periodic, with two abrupt interfaces on Si(001), and has no native oxide, interlayer, hydrogen or fixed charge. The insulator has just enough extra anions to take the electrons of the faces' cut bonds. The insulator was melted and quenched between the faces by the learned potential PET-MAD, with every mass set to 25 u, under restraints that keep the channel whole, its back bonds free of anions, the anions apart and the film unpolarised. Then r²SCAN relaxed it for up to about eight steps at one k-point, with the channel's inner planes held, and lined up the two sides by the potentials at their atoms. The insulator's edges are medians over 6 cells of the glass alone, which PET-MAD quenched and r²SCAN relaxed. They are from PBE0 with 1/ε∞ of exact exchange, in one snapshot of PET-MAD's zero-point and 300 K vibrations. The channel's edges are HSE06's at r²SCAN's lattice, with the valence edge raised as spin–orbit coupling raises r²SCAN's. The code is our DFT code, but for the channel's lattice and spin–orbit shift and the glass's ε∞, which are VASP's.", "check_against_measurements": {"summary": "This method failed its check, against internal photoemission from one group on 12 channels and photoemission from seven groups on silicon. Between channels, a change in the insulator's conduction edge over the channel's valence edge was 0.68 eV off (root mean square), where 0.5 was allowed and predicting no change gives 0.70. A change of insulator was 0.69 eV off for electrons, against 0.64, and 0.87 for holes, against 0.92. Without silica, both were about twice as far off as predicting no change. Against internal photoemission, the conduction edges of insulators other than silica lay 0.5 eV too low on silicon, on average, and 0.5 eV too high on germanium. Barriers for holes were 0.7 eV too high on average, and Al₂O₃'s and HfO₂'s on silicon 0.9 to 2.3 eV too high. Nine of the alloy channels weren't compared, SiGe among them. The channel's gap, which the barrier for electrons subtracts, is unchecked, as are the density, the permittivity and the bonds.", "properties": {}}, "known_limit": "Where our DFT code holds a lanthanide's 4f shell in the core, it uses pslibrary's PAW files with an added f projector. That projector was set by agreement with VASP, so a repeat in VASP isn't wholly independent.", "caveats": ["The potential feels no long-range field, and it sets where the ions near the interface end up, and so the interface's dipole. Melting eight pairs again in r²SCAN moved their mean barriers by up to 0.7 eV, and the standard errors leave that out.", "A stack has a gap if r²SCAN gives it over 0.3 eV at its one k-point. The others are averaged in, and the mean is unsound if they are the majority.", "The learned potential treated Er as Y. DFT has Er with its 4f shell in the core, so the edges leave out any 4f levels.", "By our own rule, a cell is partly crystallised if its cations' strongest Bragg peak is over half a perfect crystal's. Glassy ones have 0.15 to 0.4 of it, and some lie between.", "The hybrid's gaps of these glasses can miss those of real films by about 2 eV either way. Silica's is 9.9 eV against a measured 8.9 (Afanas'ev and Stesmans, 2000)."], "this_stack": {"electron_barrier_ev": null, "hole_barrier_ev": null, "r2scan_gap_at_one_k_point_ev": 0.074}, "mean_of_all_stacks": {"electron_barrier_ev": null, "hole_barrier_ev": null, "percent_with_a_gap": 20.0}, "partly_crystallised": false, "strongest_bragg_peak_of_the_cations": 0.187, "mean_atom_of_the_channel_faces": {"bonds_to_insulator_anions": 2.125, "bonds_to_insulator_cations": 0.0, "bonds_along_the_face": 0.0, "share_with_under_four_bonds": 0.0}, "largest_force_left_ev_angstrom": 0.349, "quench_ps": 14.4, "structure_from_learned_potential": {"lattice_angstrom": [[10.88, 0.0, 0.0], [0.0, 10.88, 0.0], [0.0, 0.0, 32.685]], "sites_fractional": [["Si", 0.9793, 0.9865, 0.4156], ["Si", 0.2589, 0.2654, 0.4173], ["Si", 0.0237, 0.5434, 0.416], ["Si", 0.2435, 0.7343, 0.4178], ["Si", 0.5268, 0.0134, 0.4111], ["Si", 0.7206, 0.2222, 0.4144], ["Si", 0.4616, 0.4766, 0.4167], ["Si", 0.7668, 0.7845, 0.4221], ["Si", 0.1185, 0.3796, 0.3771], ["Si", 0.3722, 0.1247, 0.3763], ["Si", 0.1293, 0.8779, 0.3774], ["Si", 0.3728, 0.624, 0.3735], ["Si", 0.6191, 0.3781, 0.3778], ["Si", 0.8706, 0.1248, 0.373], ["Si", 0.6355, 0.8754, 0.3713], ["Si", 0.871, 0.6389, 0.3767], ["Si", 0.9988, 0.2526, 0.3339], ["Si", 0.2501, 0.0005, 0.3339], ["Si", 0.0023, 0.754, 0.3339], ["Si", 0.2468, 0.4984, 0.3329], ["Si", 0.4987, 0.2511, 0.334], ["Si", 0.7531, 0.0009, 0.3302], ["Si", 0.5018, 0.7495, 0.3334], ["Si", 0.7502, 0.502, 0.3357], ["Si", 0.125, 0.125, 0.2913], ["Si", 0.375, 0.375, 0.2913], ["Si", 0.125, 0.625, 0.2913], ["Si", 0.375, 0.875, 0.2913], ["Si", 0.625, 0.125, 0.2913], ["Si", 0.875, 0.375, 0.2913], ["Si", 0.625, 0.625, 0.2913], ["Si", 0.875, 0.875, 0.2913], ["Si", 0.0, 0.0, 0.2497], ["Si", 0.25, 0.25, 0.2497], ["Si", 0.0, 0.5, 0.2497], ["Si", 0.25, 0.75, 0.2497], ["Si", 0.5, 0.0, 0.2497], ["Si", 0.75, 0.25, 0.2497], ["Si", 0.5, 0.5, 0.2497], ["Si", 0.75, 0.75, 0.2497], ["Si", 0.125, 0.375, 0.208], ["Si", 0.375, 0.125, 0.208], ["Si", 0.125, 0.875, 0.208], ["Si", 0.375, 0.625, 0.208], ["Si", 0.625, 0.375, 0.208], ["Si", 0.875, 0.125, 0.208], ["Si", 0.625, 0.875, 0.208], ["Si", 0.875, 0.625, 0.208], ["Si", 0.0, 0.25, 0.1664], ["Si", 0.25, 0.0, 0.1664], ["Si", 0.0, 0.75, 0.1664], ["Si", 0.25, 0.5, 0.1664], ["Si", 0.5, 0.25, 0.1664], ["Si", 0.75, 0.0, 0.1664], ["Si", 0.5, 0.75, 0.1664], ["Si", 0.75, 0.5, 0.1664], ["Si", 0.125, 0.125, 0.1248], ["Si", 0.375, 0.375, 0.1248], ["Si", 0.125, 0.625, 0.1248], ["Si", 0.375, 0.875, 0.1248], ["Si", 0.625, 0.125, 0.1248], ["Si", 0.875, 0.375, 0.1248], ["Si", 0.625, 0.625, 0.1248], ["Si", 0.875, 0.875, 0.1248], ["Si", 0.0043, 0.9979, 0.0807], ["Si", 0.2504, 0.2484, 0.0812], ["Si", 0.0043, 0.501, 0.0834], ["Si", 0.2533, 0.747, 0.0831], ["Si", 0.4975, 0.0038, 0.0823], ["Si", 0.755, 0.2431, 0.0847], ["Si", 0.5008, 0.5005, 0.0832], ["Si", 0.748, 0.7532, 0.0836], ["Si", 0.1299, 0.3809, 0.0397], ["Si", 0.3822, 0.133, 0.0375], ["Si", 0.1385, 0.8754, 0.0394], ["Si", 0.3682, 0.6152, 0.041], ["Si", 0.6251, 0.3634, 0.0458], ["Si", 0.8747, 0.1226, 0.0394], ["Si", 0.6237, 0.8764, 0.0417], ["Si", 0.8778, 0.6302, 0.0444], ["Si", 0.9715, 0.2815, 0.0024], ["Si", 0.2855, 0.9821, 0.9967], ["Si", 0.0083, 0.7464, 0.0025], ["Si", 0.2852, 0.4509, 0.9913], ["Si", 0.5163, 0.2568, 0.9941], ["Si", 0.7172, 0.0283, 0.9999], ["Si", 0.4754, 0.7665, 0.0037], ["Si", 0.7669, 0.477, 0.0108], ["O", 0.3948, 0.8835, 0.9876], ["O", 0.2394, 0.9192, 0.7721], ["Er", 0.802, 0.2363, 0.6005], ["P", 0.1771, 0.6585, 0.9421], ["O", 0.0497, 0.2817, 0.729], ["P", 0.0359, 0.59, 0.6419], ["P", 0.7656, 0.5501, 0.6174], ["O", 0.3292, 0.3322, 0.7921], ["O", 0.8407, 0.7656, 0.8063], ["O", 0.2979, 0.4789, 0.6649], ["P", 0.3939, 0.8801, 0.4813], ["P", 0.6116, 0.4471, 0.7627], ["O", 0.0834, 0.7904, 0.7322], ["Er", 0.6665, 0.7524, 0.5315], ["O", 0.6772, 0.8896, 0.5848], ["O", 0.7525, 0.4305, 0.5953], ["P", 0.0236, 0.8628, 0.6259], ["O", 0.3166, 0.7709, 0.4588], ["O", 0.8679, 0.3844, 0.9897], ["O", 0.3856, 0.1112, 0.7982], ["O", 0.1669, 0.1927, 0.8993], ["O", 0.4165, 0.4108, 0.5212], ["O", 0.6766, 0.5356, 0.9749], ["O", 0.6018, 0.3277, 0.7944], ["O", 0.8164, 0.2994, 0.6681], ["O", 0.7012, 0.7409, 0.4617], ["P", 0.8314, 0.8513, 0.9419], ["O", 0.0338, 0.057, 0.4561], ["O", 0.2199, 0.383, 0.5565], ["O", 0.674, 0.986, 0.8619], ["P", 0.887, 0.8785, 0.7874], ["P", 0.3889, 0.4129, 0.6409], ["O", 0.536, 0.2731, 0.941], ["O", 0.0457, 0.4988, 0.5294], ["O", 0.6225, 0.118, 0.4287], ["O", 0.1595, 0.7068, 0.7974], ["O", 0.1339, 0.6173, 0.8987], ["P", 0.1206, 0.2948, 0.9286], ["P", 0.2952, 0.2063, 0.7804], ["O", 0.67, 0.616, 0.9044], ["O", 0.595, 0.5572, 0.527], ["O", 0.0192, 0.2356, 0.9553], ["O", 0.125, 0.1067, 0.5274], ["O", 0.9876, 0.9005, 0.6726], ["O", 0.9334, 0.3803, 0.7884], ["O", 0.7512, 0.7446, 0.9637], ["P", 0.0023, 0.4083, 0.751], ["O", 0.8399, 0.4085, 0.5119], ["O", 0.4572, 0.9889, 0.7346], ["O", 0.6033, 0.786, 0.7642], ["O", 0.7183, 0.4069, 0.8573], ["O", 0.2157, 0.7866, 0.9433], ["P", 0.5392, 0.467, 0.4983], ["O", 0.1061, 0.9515, 0.6081], ["O", 0.5295, 0.7039, 0.9596], ["O", 0.4888, 0.9134, 0.4447], ["O", 0.8793, 0.8844, 0.4297], ["P", 0.6595, 0.3019, 0.8372], ["O", 0.4132, 0.6786, 0.7957], ["O", 0.242, 0.0492, 0.953], ["O", 0.6039, 0.3599, 0.4811], ["O", 0.9077, 0.5843, 0.616], ["O", 0.3817, 0.2662, 0.6377], ["O", 0.9092, 0.4553, 0.7156], ["O", 0.96, 0.5113, 0.4606], ["O", 0.9435, 0.8506, 0.9719], ["P", 0.8093, 0.9248, 0.5774], ["O", 0.8245, 0.0022, 0.8006], ["O", 0.485, 0.5442, 0.4606], ["O", 0.0245, 0.8986, 0.7977], ["O", 0.262, 0.1843, 0.733], ["O", 0.1689, 0.4774, 0.8396], ["P", 0.5248, 0.762, 0.8001], ["P", 0.704, 0.0479, 0.824], ["O", 0.1535, 0.1757, 0.7917], ["O", 0.7995, 0.1931, 0.5285], ["O", 0.0013, 0.33, 0.5815], ["P", 0.4725, 0.0005, 0.7779], ["O", 0.9971, 0.2615, 0.489], ["O", 0.619, 0.1338, 0.9908], ["O", 0.3609, 0.3695, 0.4278], ["O", 0.0639, 0.6355, 0.972], ["O", 0.4855, 0.4753, 0.7497], ["O", 0.8968, 0.8332, 0.606], ["P", 0.1164, 0.1626, 0.7432], ["O", 0.8559, 0.8245, 0.8991], ["O", 0.6055, 0.212, 0.6176], ["O", 0.8606, 0.6361, 0.5197], ["O", 0.847, 0.0488, 0.5942], ["O", 0.3922, 0.1409, 0.9035], ["O", 0.3121, 0.9851, 0.4875], ["O", 0.69, 0.6531, 0.603], ["P", 0.9227, 0.5254, 0.5059], ["O", 0.1978, 0.2153, 0.4602], ["O", 0.8376, 0.8899, 0.5336], ["P", 0.0763, 0.5129, 0.8703], ["O", 0.4151, 0.3823, 0.9939], ["O", 0.4023, 0.4618, 0.595], ["P", 0.9609, 0.8089, 0.7083], ["O", 0.0594, 0.3958, 0.9029], ["P", 0.7912, 0.4106, 0.6929], ["O", 0.1174, 0.5275, 0.6016], ["O", 0.6061, 0.0634, 0.7896], ["P", 0.3341, 0.4803, 0.5531], ["O", 0.5914, 0.7275, 0.8394], ["Er", 0.7564, 0.6165, 0.8419], ["P", 0.527, 0.2489, 0.6533], ["O", 0.6899, 0.387, 0.726], ["P", 0.4613, 0.2721, 0.9011], ["O", 0.5402, 0.1956, 0.6938], ["P", 0.8549, 0.2712, 0.4971], ["O", 0.1109, 0.4923, 0.7493], ["O", 0.1356, 0.6342, 0.4293], ["O", 0.2985, 0.6044, 0.5427], ["O", 0.8742, 0.8815, 0.7395], ["O", 0.2394, 0.9829, 0.8766], ["P", 0.2618, 0.0775, 0.9065], ["O", 0.7474, 0.1889, 0.8303], ["O", 0.0815, 0.7287, 0.6317], ["O", 0.222, 0.3378, 0.9561], ["O", 0.4752, 0.8232, 0.5131], ["O", 0.9492, 0.5507, 0.8612], ["O", 0.2722, 0.5603, 0.9552], ["O", 0.9051, 0.6951, 0.6936], ["Er", 0.2837, 0.5389, 0.7834], ["P", 0.1433, 0.8278, 0.7767], ["O", 0.7629, 0.9714, 0.954], ["O", 0.3822, 0.3752, 0.8907], ["O", 0.6931, 0.5374, 0.7833], ["P", 0.0878, 0.4281, 0.57], ["O", 0.5559, 0.2405, 0.8647], ["O", 0.4602, 0.9, 0.8112], ["O", 0.0531, 0.0538, 0.7297], ["O", 0.8068, 0.2639, 0.4531], ["P", 0.0971, 0.1483, 0.4867], ["O", 0.5275, 0.4048, 0.6552], ["O", 0.7474, 0.5227, 0.6669], ["P", 0.654, 0.6476, 0.9472]]}, "structure_after_r2scan": {"lattice_angstrom": [[10.88, 0.0, 0.0], [0.0, 10.88, 0.0], [0.0, 0.0, 32.685]], "sites_fractional": [["Si", 0.9775, 0.9828, 0.4164], ["Si", 0.2587, 0.2619, 0.4159], ["Si", 0.0205, 0.5393, 0.4166], ["Si", 0.2406, 0.7292, 0.4181], ["Si", 0.5218, 0.0093, 0.4125], ["Si", 0.7163, 0.2179, 0.4155], ["Si", 0.4613, 0.4731, 0.4154], ["Si", 0.7664, 0.7794, 0.4233], ["Si", 0.1151, 0.3768, 0.3768], ["Si", 0.3722, 0.1218, 0.3749], ["Si", 0.1277, 0.8755, 0.3778], ["Si", 0.3717, 0.623, 0.3733], ["Si", 0.6199, 0.3751, 0.3778], ["Si", 0.8687, 0.1226, 0.374], ["Si", 0.6327, 0.8713, 0.3723], ["Si", 0.8699, 0.6356, 0.3761], ["Si", 0.9962, 0.2495, 0.334], ["Si", 0.2482, 0.9979, 0.3338], ["Si", 0.0013, 0.7526, 0.3343], ["Si", 0.2451, 0.4971, 0.3333], ["Si", 0.4992, 0.2495, 0.334], ["Si", 0.751, 0.9981, 0.3315], ["Si", 0.5004, 0.7481, 0.3333], ["Si", 0.749, 0.5, 0.3355], ["Si", 0.125, 0.125, 0.2913], ["Si", 0.375, 0.375, 0.2913], ["Si", 0.125, 0.625, 0.2913], ["Si", 0.375, 0.875, 0.2913], ["Si", 0.625, 0.125, 0.2913], ["Si", 0.875, 0.375, 0.2913], ["Si", 0.625, 0.625, 0.2913], ["Si", 0.875, 0.875, 0.2913], ["Si", 0.0, 0.0, 0.2497], ["Si", 0.25, 0.25, 0.2497], ["Si", 0.0, 0.5, 0.2497], ["Si", 0.25, 0.75, 0.2497], ["Si", 0.5, 0.0, 0.2497], ["Si", 0.75, 0.25, 0.2497], ["Si", 0.5, 0.5, 0.2497], ["Si", 0.75, 0.75, 0.2497], ["Si", 0.125, 0.375, 0.208], ["Si", 0.375, 0.125, 0.208], ["Si", 0.125, 0.875, 0.208], ["Si", 0.375, 0.625, 0.208], ["Si", 0.625, 0.375, 0.208], ["Si", 0.875, 0.125, 0.208], ["Si", 0.625, 0.875, 0.208], ["Si", 0.875, 0.625, 0.208], ["Si", 0.0, 0.25, 0.1664], ["Si", 0.25, 0.0, 0.1664], ["Si", 0.0, 0.75, 0.1664], ["Si", 0.25, 0.5, 0.1664], ["Si", 0.5, 0.25, 0.1664], ["Si", 0.75, 0.0, 0.1664], ["Si", 0.5, 0.75, 0.1664], ["Si", 0.75, 0.5, 0.1664], ["Si", 0.125, 0.125, 0.1248], ["Si", 0.375, 0.375, 0.1248], ["Si", 0.125, 0.625, 0.1248], ["Si", 0.375, 0.875, 0.1248], ["Si", 0.625, 0.125, 0.1248], ["Si", 0.875, 0.375, 0.1248], ["Si", 0.625, 0.625, 0.1248], ["Si", 0.875, 0.875, 0.1248], ["Si", 0.0042, 0.9975, 0.0815], ["Si", 0.2492, 0.2485, 0.0816], ["Si", 0.0023, 0.5027, 0.0836], ["Si", 0.2558, 0.7443, 0.083], ["Si", 0.497, 0.0028, 0.0821], ["Si", 0.7524, 0.2462, 0.0847], ["Si", 0.499, 0.5023, 0.0828], ["Si", 0.747, 0.7536, 0.0839], ["Si", 0.125, 0.3788, 0.0407], ["Si", 0.378, 0.131, 0.0376], ["Si", 0.1371, 0.872, 0.0409], ["Si", 0.3688, 0.6151, 0.0383], ["Si", 0.6228, 0.3672, 0.0451], ["Si", 0.8718, 0.1212, 0.0411], ["Si", 0.6224, 0.874, 0.0412], ["Si", 0.8741, 0.6306, 0.0442], ["Si", 0.9643, 0.2806, 0.0048], ["Si", 0.2811, 0.9762, 0.9987], ["Si", 0.005, 0.7482, 0.0034], ["Si", 0.2798, 0.4452, 0.9931], ["Si", 0.5114, 0.255, 0.9951], ["Si", 0.7152, 0.0299, 0.0017], ["Si", 0.4781, 0.767, 0.0006], ["Si", 0.7633, 0.4812, 0.0092], ["O", 0.3955, 0.8859, 0.987], ["O", 0.2108, 0.8965, 0.7741], ["Er", 0.815, 0.2103, 0.5999], ["P", 0.1722, 0.6505, 0.9424], ["O", 0.9796, 0.2517, 0.7567], ["P", 0.0218, 0.5615, 0.6445], ["P", 0.7519, 0.5189, 0.6181], ["O", 0.289, 0.299, 0.8037], ["O", 0.8131, 0.731, 0.8076], ["O", 0.2711, 0.3756, 0.6531], ["P", 0.3928, 0.8661, 0.4841], ["P", 0.5708, 0.4018, 0.7603], ["O", 0.0592, 0.7833, 0.7291], ["Er", 0.6621, 0.7288, 0.5325], ["O", 0.6774, 0.8557, 0.5863], ["O", 0.7539, 0.4001, 0.5954], ["P", 0.0072, 0.8362, 0.6296], ["O", 0.313, 0.7634, 0.4593], ["O", 0.8642, 0.3847, 0.9904], ["O", 0.3579, 0.0805, 0.8], ["O", 0.1526, 0.1834, 0.9021], ["O", 0.4079, 0.4022, 0.5173], ["O", 0.6823, 0.5411, 0.9713], ["O", 0.5718, 0.2853, 0.7935], ["O", 0.7918, 0.263, 0.6674], ["O", 0.701, 0.7286, 0.4619], ["P", 0.8374, 0.8646, 0.9418], ["O", 0.0382, 0.0474, 0.4571], ["O", 0.2167, 0.3753, 0.5562], ["O", 0.6389, 0.9492, 0.8627], ["P", 0.8594, 0.8444, 0.7891], ["P", 0.3803, 0.3357, 0.6313], ["O", 0.5249, 0.2617, 0.9415], ["O", 0.0426, 0.4866, 0.5287], ["O", 0.618, 0.1132, 0.429], ["O", 0.1354, 0.6748, 0.7907], ["O", 0.1215, 0.6177, 0.8988], ["P", 0.1166, 0.2859, 0.9331], ["P", 0.2574, 0.1748, 0.7891], ["O", 0.6753, 0.6192, 0.9], ["O", 0.5979, 0.5337, 0.5259], ["O", 0.0111, 0.2292, 0.9586], ["O", 0.1285, 0.1098, 0.5275], ["O", 0.9312, 0.8648, 0.672], ["O", 0.8891, 0.4368, 0.7938], ["O", 0.7573, 0.7501, 0.9586], ["P", 0.9606, 0.3995, 0.7574], ["O", 0.8386, 0.3957, 0.5115], ["O", 0.4233, 0.9679, 0.7346], ["O", 0.5755, 0.7563, 0.7598], ["O", 0.6909, 0.3729, 0.8549], ["O", 0.2276, 0.7719, 0.9447], ["P", 0.5355, 0.4513, 0.4963], ["O", 0.097, 0.9303, 0.6212], ["O", 0.5353, 0.7086, 0.9566], ["O", 0.4773, 0.9142, 0.4464], ["O", 0.8764, 0.8815, 0.4303], ["P", 0.6293, 0.266, 0.8366], ["O", 0.3871, 0.6403, 0.7895], ["O", 0.2195, 0.0347, 0.9559], ["O", 0.5945, 0.3424, 0.4777], ["O", 0.8915, 0.5629, 0.6206], ["O", 0.3903, 0.1973, 0.6155], ["O", 0.8738, 0.4135, 0.7181], ["O", 0.9526, 0.5087, 0.4605], ["O", 0.943, 0.8577, 0.9747], ["P", 0.8046, 0.9, 0.5757], ["O", 0.7963, 0.9661, 0.8034], ["O", 0.4881, 0.5371, 0.4595], ["O", 0.9973, 0.8622, 0.7985], ["O", 0.2079, 0.1754, 0.7423], ["O", 0.1387, 0.4688, 0.8412], ["P", 0.4989, 0.7228, 0.7956], ["P", 0.6724, 0.0107, 0.8252], ["O", 0.122, 0.13, 0.8031], ["O", 0.8176, 0.1764, 0.529], ["O", 0.0012, 0.3165, 0.5809], ["P", 0.4408, 0.968, 0.7781], ["O", 0.0016, 0.2571, 0.4853], ["O", 0.6168, 0.1351, 0.9928], ["O", 0.3584, 0.3678, 0.426], ["O", 0.0575, 0.6382, 0.9723], ["O", 0.441, 0.4181, 0.7488], ["O", 0.9042, 0.805, 0.5984], ["P", 0.0686, 0.1383, 0.7563], ["O", 0.8737, 0.8577, 0.8993], ["O", 0.6201, 0.1782, 0.6015], ["O", 0.8533, 0.6221, 0.5219], ["O", 0.8441, 0.0209, 0.5942], ["O", 0.3739, 0.1265, 0.9103], ["O", 0.3111, 0.9654, 0.4966], ["O", 0.6743, 0.6186, 0.6027], ["P", 0.9182, 0.5152, 0.5065], ["O", 0.2038, 0.2049, 0.4587], ["O", 0.8208, 0.8752, 0.5305], ["P", 0.057, 0.5068, 0.8751], ["O", 0.4134, 0.382, 0.9944], ["O", 0.4111, 0.4228, 0.5925], ["P", 0.9277, 0.7776, 0.7097], ["O", 0.0613, 0.3952, 0.9098], ["P", 0.7597, 0.3715, 0.6926], ["O", 0.1038, 0.5199, 0.6013], ["O", 0.5774, 0.0261, 0.7899], ["P", 0.3373, 0.4649, 0.5538], ["O", 0.5691, 0.6807, 0.8331], ["Er", 0.7387, 0.5681, 0.8353], ["P", 0.5294, 0.1777, 0.6362], ["O", 0.6513, 0.3434, 0.7232], ["P", 0.4426, 0.2551, 0.9035], ["O", 0.5397, 0.0961, 0.671], ["P", 0.861, 0.2597, 0.4971], ["O", 0.0842, 0.4527, 0.7485], ["O", 0.1324, 0.6299, 0.4294], ["O", 0.309, 0.594, 0.5494], ["O", 0.8428, 0.85, 0.7414], ["O", 0.2225, 0.9728, 0.8789], ["P", 0.2423, 0.0647, 0.9098], ["O", 0.7169, 0.1522, 0.8311], ["O", 0.0638, 0.7044, 0.6398], ["O", 0.2218, 0.3161, 0.9609], ["O", 0.481, 0.7998, 0.5113], ["O", 0.9255, 0.5365, 0.8706], ["O", 0.2543, 0.5395, 0.9535], ["O", 0.8848, 0.6534, 0.7013], ["Er", 0.2516, 0.5036, 0.7847], ["P", 0.1172, 0.8018, 0.7745], ["O", 0.7625, 0.9791, 0.9558], ["O", 0.3662, 0.3592, 0.8922], ["O", 0.646, 0.499, 0.7795], ["P", 0.0849, 0.4178, 0.5701], ["O", 0.528, 0.2115, 0.8657], ["O", 0.4316, 0.8603, 0.8089], ["O", 0.0103, 0.0362, 0.736], ["O", 0.8046, 0.2503, 0.4544], ["P", 0.1013, 0.1439, 0.486], ["O", 0.511, 0.3265, 0.652], ["O", 0.7222, 0.4861, 0.6668], ["P", 0.6601, 0.6526, 0.9428]]}, "definitions": "The barrier for holes is the channel's valence edge less the insulator's, and that for electrons is the insulator's conduction edge less the channel's. By our own rule, the glass's valence edge passes over one filled level for every 20 anions, which in oxides usually puts it 0.2 to 0.7 eV under the highest, and with nitrogen can put it further. Its conduction edge passes over up to as many empty levels that are spread over fewer than ten atoms.", "notes_on_the_results": {"why_null": "Most of this design's stacks have no gap, so charge can cross their interfaces and pin the line-up. The mean barriers are left null, as are those of each stack with no gap."}, "run_times": ["r²SCAN and HSE06 on the channel's crystal in our DFT code (8 atoms): 26 s on 16 vCPUs (Intel Xeon).", "melt, quench and vibrations of the glass with PET-MAD, 6 runs (109 atoms): 1,212 to 2,873 s each on 4 vCPUs (AMD EPYC, Intel Xeon).", "r²SCAN relaxation of the glass in our DFT code, 6 runs (109 atoms): 379 to 1,622 s each on 16 vCPUs (AMD EPYC, Intel Xeon).", "levels of the glass in our DFT code, once with HSE06 and twice with dielectric-dependent PBE0, 6 runs (109 atoms): 255 to 710 s each on 16 vCPUs (AMD EPYC, Intel Xeon).", "melt and quench of the insulator on the channel with PET-MAD, 10 runs (226 atoms): 521 to 1,642 s each on 16 vCPUs (AMD EPYC, Intel Xeon).", "r²SCAN relaxation of the stack in our DFT code, 10 runs (226 atoms): 182 to 463 s each on 16 vCPUs (AMD EPYC, Intel Xeon)."]}